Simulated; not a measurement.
{"formula": "NaVO2", "space_group": "C2/m", "property": "Raman spectrum", "method": {"name": "harmonic modes at Γ, from force constants by displacements in r²SCAN+U", "program": "The DFT code, with our own scripts for the modes and their symmetries", "known_error": "In our tests on 11 magnets with a gap, ten of them with a U, half of 62 measured Raman lines were met within 1.2%, and nine in ten within 3.8%."}, "notes": ["Only a few kinds of bond are examined in naming a mode's motion, so it may also stretch others.", "Scattering by magnons is left out.", "The remaining notes are on the crystal's structure and ground state.", "In our tests on oxides, the gap in r²SCAN with a U missed measured ones by 0.5 eV on average, and was about as often too wide as too narrow.", "r²SCAN+U can choose the wrong magnetic order, or give one to a crystal that really has none.", "With a U, an order of the d orbitals can distort a crystal far more than it really does."], "caution": "The crystal's structure or ground state is in some doubt; see the notes after the results.", "values": {"lines_allowed_by_symmetry": 3, "strongest_line_cm-1": null, "strongest_line_percent_of_area": null, "strongest_line_efficiency_1e-9_per_cm_per_sr": null, "total_efficiency_1e-9_per_cm_per_sr": null, "lines": [{"frequency_cm-1": 392, "symmetry": "Bg", "kinetic_energy_and_motion": "O 100%; stretches V–O"}, {"frequency_cm-1": 398, "symmetry": "Ag", "kinetic_energy_and_motion": "O 100%; stretches V–O"}, {"frequency_cm-1": 570, "symmetry": "Ag", "kinetic_energy_and_motion": "O 100%"}], "optical_modes_by_where_symmetry_allows_them": {"Raman": "2Ag + Bg", "infrared": "2Au + 4Bu"}}, "structure": {"cell": {"a": 5.27, "b": 2.971, "c": 5.637, "beta": 108.67}, "sites": [["Na", "2a", 0, 0, 0], ["V", "2d", 0, 0.5, 0.5], ["O", "4i", 0.2288, 0, 0.7028]], "relaxed_in": "r²SCAN+U (U = 1 eV on V)", "starting_structure": "a calculated one from the Materials Project"}, "ground_state": {"method": "r²SCAN+U", "program": "dft", "energy_above_hull_meV_per_atom": 0, "magnetic_order": "antiferromagnetic", "kind_of_order_is_decided_in_this_method": false}, "notes_on_the_results": {"notes": ["The lines' areas aren't calculated. The DFT code gives a magnet's only in a GGA, and in PBEsol without a U this one has no gap, or almost none.", "A separate calculation of its harmonic spectrum, by frozen waves, found no imaginary mode at its own wavevectors.", "The remaining notes are on the crystal's structure and ground state.", "The crystal's structure is within 0.1 Å of space group R-3m.", "The crystal's relaxation began in space group R-3m with 4 atoms in the primitive cell, and didn't keep that symmetry.", "The magnetic order is undecided, since the states that were compared may fill their orbitals differently."]}, "run_times": {"this_property": ["r²SCAN+U finite-difference Γ-point phonons with their ground state (8 atoms, 200 k-points, spin-polarised): 33 s on 16 vCPUs (AMD EPYC).", "PBEsol single point (8 atoms, 135 k-points, spin-polarised): 7 s on 4 vCPUs (Intel Xeon).", "Together these used 9.3 vCPU-minutes."]}}